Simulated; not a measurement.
{"formula": "Cu2GeS3", "space_group": "Fdd2", "property": "refractive index and optical absorption", "method": {"name": "r²SCAN by independent particles, moved to HSE06's gap, without excitons, local fields, phonons or spin–orbit coupling", "program": "dft", "known_error": "In our tests on 54 crystals with direct gaps over 1.2 eV, it missed the refractive index measured below the gap by 3% on average, while Abbe numbers were about a quarter too high, and absorption near the edge was often only half the measured."}, "notes": ["The onsets share the error of HSE06's gap. In our tests on 80 compounds of Cu or Ag, HSE06 missed the measured gap by 0.35 eV on average, and was usually too narrow.", "The remaining notes are on the crystal's structure and ground state.", "r²SCAN puts Cu's and Ag's filled d levels too high, so such a compound's gap is typically 0.6 to 1.1 eV too narrow, and can close."], "caution": "Some of these results are doubtful; see the notes after them.", "values": {"refractive_index_at_long_wavelengths": 3.08, "electronic_permittivity": 9.47, "refractive_index_at_589_nm": 3.5, "refractive_index_at_589_nm_by_polarisation": {"along a": 3.37, "along b": 3.68, "along c": 3.44}, "birefringence_at_long_wavelengths": 0.007, "birefringence_at_589_nm": 0.313, "abbe_number": null, "onset_of_direct_absorption_at_1_per_μm_eV": 1.13, "onset_above_band_gap_eV": 0.09, "onset_of_direct_absorption_at_10_per_μm_eV": 1.88, "direct_absorption_at_589_nm_per_μm": 15, "efficiency_of_an_ideal_solar_cell_0.5_μm_thick_by_direct_absorption_percent": 30.1}, "structure": {"cell": {"a": 7.46, "b": 22.419, "c": 10.493}, "sites": [["Cu", "8a", 0, 0, 0], ["Cu", "8a", 0, 0, 0.4964], ["Cu", "16b", 0.0048, 0.1687, 0.4957], ["Ge", "16b", 0.0166, 0.3321, 0.4968], ["S", "16b", 0.0001, 0.4159, 0.8758], ["S", "16b", -0.0018, 0.0827, 0.8687], ["S", "16b", 0.0027, 0.2474, 0.8731]], "relaxed_in": "r²SCAN", "starting_structure": "a calculated one from the Materials Project"}, "ground_state": {"method": "r²SCAN", "program": "dft", "energy_above_hull_meV_per_atom": 12, "magnetic_order": "none"}, "notes_on_the_results": {"notes": ["Every transition is moved up by 0.79 eV, which makes the least direct gap 1.05 eV, as in HSE06. That is also its band gap.", "The transition across r²SCAN's least direct gap, at Γ, is weak: its Kane energy 2|p|²/m is 0.65 eV, as a mean over polarisations (0.00 along a, 0.00 along b and 2.0 along c). The first transition at that point whose mean Kane energy is 1 eV or more lies 0.15 eV higher.", "Some polarisation reaches 1 per μm at 1.05 eV, and at 1.22 eV all of them do, a spread of 0.16 eV. By axis, it is first reached at 1.17 eV along a, 1.22 eV along b and 1.05 eV along c.", "Up to 8 eV, the mean ε₂, smoothed, has peaks of 7.3 at 2.5 eV, 7.3 at 4.2 eV and 7.6 at 6.3 eV.", "Light of 589 nm lies above the direct gap, so the index there is the real part of a complex one, which we haven't tested and which can change fast with the wavelength. The mean index doesn't rise from 656 nm to 486, where it is 3.38 and 3.15, so it has no Abbe number.", "Sunlight (AM1.5G) offers 45.8 mA/cm² above the band gap of 1.05 eV, of which a film 500 nm thick on a mirror, with no reflection at its front, absorbs 43.2. With only the radiative loss of a perfect absorber with that gap, a film's efficiency would be 30.1%. That is as uncertain as the absorption near the edge.", "The shift exceeds the gap that it corrects, so the strength of the absorption near the edge is uncertain."]}, "run_times": {"this_property": ["HSE06 single point with band energies (24 atoms, 48 k-points, bands at 2 k-points): 97 s on 32 vCPUs (AMD EPYC).", "r²SCAN single point with independent-particle optics, 2 runs (24 atoms, 96 k-points): 39 s (1 k-point for the optics, 29 empty bands) and 13 min (87 empty bands) on 16 vCPUs (AMD EPYC).", "Together these used 4.6 vCPU-hours."]}}